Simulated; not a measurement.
{"formula": "Rb3Tl2I5", "space_group": "C2/m", "property": "point defect", "of": {"defect": "Ba on Tl's site"}, "method": {"name": "HSE06 supercell at one k-point, with the atoms held where r²SCAN+rVV10 left them after a search in PBEsol, and corrected for its size", "program": "VASP 6.6.1, with our DFT code for the band gap and the permittivities, and pydefect 0.10.1 for the correction"}, "notes": ["Charges from +1 to −1 were calculated, in a supercell of 50 atoms whose images lie 12.4 Å apart. There, at one mean-value k-point, away from Γ, VASP relaxed ten defect structures with PBEsol, and then, with r²SCAN+rVV10, the best at each charge that the defect held. A relaxation stops, often at its first step in the second functional, once it is predicted to gain under 4 meV more in the first or 8 meV in the second, and that gain is counted. One that runs out of steps may have up to 50 meV left. The size correction (after Kumagai and Oba) uses a static permittivity of 6.9 to 8.9 by axis.", "Only the nearest neighbours are listed, so longer bonds may be left out.", "The remaining notes are on the crystal's structure and ground state.", "Without spin–orbit coupling, the gap in r²SCAN+rVV10 of a halide of Tl or Pb is typically about 10% too narrow.", "With spin–orbit coupling a gap in r²SCAN+rVV10 is usually too narrow, so it needn't be nearer the real one than the gap without."], "caution": "Some of these results are doubtful; see the notes after them.", "values": {"host_band_gap_eV": 3.81, "stable_charges": [1, 0], "transition_levels": [{"charges": "+1/0", "above_valence_band_eV": 3.68, "below_conduction_band_eV": 0.13, "kind": "shallow donor"}]}, "structure": {"cell": {"a": 16.777, "b": 5.072, "c": 12.377, "beta": 119.38}, "sites": [["Rb", "2a", 0, 0, 0], ["Rb", "4i", 0.2038, 0, 0.7958], ["Tl", "4i", 0.4021, 0, 0.5961], ["I", "2c", 0, 0, 0.5], ["I", "4i", 0.1962, 0, 0.3111], ["I", "4i", 0.402, 0, 0.1075]], "relaxed_in": "r²SCAN+rVV10", "starting_structure": "a calculated one from the Alexandria database"}, "ground_state": {"method": "r²SCAN+rVV10", "program": "our DFT code", "energy_above_hull_meV_per_atom": 13, "magnetic_order": "none"}, "notes_on_the_results": {"notes": ["VASP then ran HSE06 on two of the defect's structures and on the perfect cell, with the atoms held. Those are the states that were stable in r²SCAN or might become so, and the hybrid hasn't tested any other charge. The valence-band top is the perfect cell's highest level, moved by r²SCAN's step from its k-point to the true top, and the gap of 3.8 eV is HSE06's by our DFT code. These values leave out spin–orbit coupling, which narrows the ground state's gap by 0.44 eV.", "As the Fermi level rises through the gap, the defect's charge goes from +1 to 0. (+1/0) is shallow: no deeper state of its electron was found, and a hydrogen-like model with a calculated band mass of 0.62 free-electron masses binds it by roughly 0.13 eV. No negative state was found to be stable in the gap.", "Counting from the valence-band top, the study from r²SCAN+rVV10's energies, in the same gap, has (+1/0) shallow, about 0.13 eV from the conduction-band bottom by a hydrogen-like model.", "At a charge of +1, it has 6 I at 3.44 to 3.47 Å, where Tl had 6 I at 3.52 Å.", "In HSE06 some of the charge is in a band at a charge of 0, so that state is left out.", "At a charge of −1 the extra electrons spread widely from each of the search's usual starting structures that settled in PBEsol, whose conduction band lies too low. So four distorted starting structures were relaxed again at a k-point where that band lies 0.14 eV higher. None gave a settled structure with those electrons localised in the gap. A DX centre isn't ruled out.", "These further numbers aren't settled. A state at a charge of 0 isn't counted, since some of the charge is in a band. If it is counted, then by HSE06's own states, at +1 and 0, (+1/0) lies 0.09 eV below the conduction-band bottom. The energy of so spread an electron depends on the cell. At its one k-point, the perfect crystal's lowest empty level lies 0.16 eV above the conduction-band bottom, and the electron gains up to 0.06 eV by exchange with itself.", "A shallow level's depth isn't the hybrid's own, since the model takes its mass and permittivity from the study in r²SCAN. In the study in r²SCAN, one electron traps itself in the perfect crystal by 0.31 eV, which is more than a shallow level here binds it. So it may trap itself beside the defect too, and that level be deeper. In such a compound of Tl, HSE06's gap may be too wide as well as too narrow, and the levels' depths err with it."], "on_the_method": {"known_error": "Twenty donors' levels were 0.13 eV from measured ones on average, but the eight deeper than 0.1 eV were 0.3 off and the worst 1.2."}}, "run_times": {"this_property": ["Our DFT code, r²SCAN single point, 2 runs (10 atoms): 10 s (20 k-points) and 22 s (108 k-points) on 4 vCPUs (Intel Xeon).", "Our DFT code, r²SCAN single point with band energies (10 atoms, 20 k-points, bands at 62 k-points): 12 s on 16 vCPUs (Intel Xeon).", "Our DFT code, r²SCAN single point with band energies, 2 runs (10 atoms): 16 s (54 k-points, bands at 4 k-points) and 44 s (20 k-points, bands at 44 k-points) on 4 vCPUs (Intel Xeon).", "Our DFT code, HSE06 single point with band energies (10 atoms, 16 k-points, bands at 4 k-points): 77 s on 16 vCPUs (AMD EPYC).", "Our DFT code, r²SCAN DFPT Γ-point phonons, permittivity and Born charges with their ground state (10 atoms, 20 k-points, further k-points of its own for the field's response): 71 s on 16 vCPUs (Intel Xeon).", "pydefect, finite-size charge corrections, 10 runs: 2 to 4 s each on 4 vCPUs, summing to 24 s.", "Its runs, timed or not, include those on the perfect crystal, and the semilocal search for the defect's structures."]}}